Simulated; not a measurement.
{"step": "Mo(PhEt)2* → Mo(PhEt)* + PhEt*", "covered_by": "O*, 8 in the cell, or 4.6 a nm²", "abbreviations": {"PhEt": "ethylbenzene, C8H10"}, "face": "Mo(110)", "about": "Part of a network of reactions for the thermal atomic layer deposition of Mo on itself. The slab was cut from the crystal at rev-vdW-DF2's lattice (a = 3.149 Å), and is 6.7 Å thick, with its lowest 50% of atoms held. In rev-vdW-DF2's tests of this slab with Cl, CO and an adatom, a finer k-mesh than the energies' moved an energy of adsorption by up to 0.03 eV (1.5%), a wider cell (where the site was the same) by 0.02 eV (0.8%), and more held layers by 0.02 eV (0.9%), where the percentages are of those energies' mean size. ", "method": "Plane-wave PAW DFT in our DFT code. rev-vdW-DF2 made the structures and vibrations, from starts that learned potentials proposed, and r²SCAN+rVV10, optB88-vdW and RPBE are single points on those structures. optB88-vdW is close kin to rev-vdW-DF2, so their agreement shows little. RPBE has no dispersion, so it binds large fragments too weakly, to the slab and to each other. A star marks what is adsorbed. Energies are electronic, with no zero-point energy unless they say so. PET-MAD ran with D3 dispersion. The slab is Mo100, with its lowest 50 atoms held, in a cell of 1.75 nm² by 27.5 Å, with a dipole correction. Its k-mesh is 2×2 shifted for structures and 3×3 for energies, which are extrapolated from a Gaussian smearing of 0.2 eV. Each energy had a search for lower electronic states. rev-vdW-DF2's also tested for a magnet, and the other methods have spin only where it found one. In a bond or a structure the slab's atoms are marked (s) and the layer's (l), and z is from the slab's highest atom under the layer alone. Atoms count as bonded within 1.22 times the sum of their covalent radii plus 0.1 Å, and hollows of different stacking aren't told apart. Wavenumbers are with the slab held still, so by the reduced mass the stretch of a bond to one of its atoms is too low, by up to about half where that atom is much the lighter. The layer is held still too, so the stretch of a heavy atom's bond to one of its light atoms can be several times too low. The layer's copies are spectators, and whatever the equation names is added to them. Every structure has that same count, which stay whole on the slab but are arranged anew, and its energy is taken against the layer alone, as its own search arranged it, which needn't be the lowest way. What is added can squeeze the spectators into the rest of a small cell, which can cost more than on a wide face at this coverage. Only a metal atom that is added, bare or in a complex, may bond to spectators, and not if one of its ligands is their like. Any other bond to one counts as another species, and so as another step. Whether such a layer would form, or last at a process's temperature, isn't tested here. Each reactant and product is at its lowest found, in a cell of its own with the whole layer. But Mo(PhEt)2* was sought by landing the free molecule, so a lower form may lie behind a barrier. A path may pass through such a form, and the values still count from the given one.", "the_layer_alone_in_rev-vdW-DF2": {"copies_by_their_bonds": {"O to 3 Mo": 8}}, "search": "The learned potential PET-MAD began 64 scans, tried tops in 64 further arrangements of the spectators, and refined the lowest. DFT tried 4 of its lowest paths, and a lower one may exist. Moves between sites, of the spectators too, are taken to be faster than the step.", "known_errors": ["Against 15 barriers of small molecules on Ru, Rh, Ir and NiAl, derived from measurements (three are those of functionals that match molecular beams, one of them RPBE), the mean absolute error was 0.41 eV (46% of the mean size) in rev-vdW-DF2, 0.50 (55%) in r²SCAN+rVV10, 0.35 (39%) in optB88-vdW and 0.16 (18%) in RPBE. On average rev-vdW-DF2 put the 7 from the gas 0.56 eV (77%) too low, the 5 splittings on the surface 0.29 eV (31%) too low and the 3 recombinations 0.28 eV (22%) too high. In rev-vdW-DF2, 29 differences between them of over 0.2 eV (0.87 on average) were 58% off, and 86% had the right sign. So rev-vdW-DF2 missed our pass mark (0.2 eV and 25%, with differences under 50% off and 85% right in sign). RPBE met it. Trends between faces are barely tested. No measured case had a halogen, a precursor or a large ligand, or was on Mo or a silicide.", "In all 26 whole reactions that were checked against tabulated enthalpies (of metal halides, carbonyls and RuO₄), all four methods put the way from the gaseous precursor to the film too far uphill, by a mean 1.6 to 1.9 eV a molecule (47% to 57% of the mean size). Their spread doesn't show this error, and how it's shared among the steps is unknown.", "That check is of clean faces. Among spectators only two values were checked, water's binding among O on Ru and CO's barrier to burning among O on Rh (with 0.44 of a layer, against the measured 0.5), and the mean absolute error was 0.18 eV (20% of the mean size) in rev-vdW-DF2, 0.33 (37%) in r²SCAN+rVV10, 0.18 (21%) in optB88-vdW and 0.27 (30%) in RPBE. These are too few for a pass.", "A lower arrangement may exist. A fragment that is no step's reactant has seldom had such a start.", "It found one for 1 of the 2 that had none.", "In 14 random cases with no spin in the narrower cells, VASP's r²SCAN+rVV10 gave the saddles' heights over their two ends within 0.008 eV of this program's on average (1.0% of their mean size), and 0.04 eV at worst."], "outcome": "On the lowest proposed path DFT couldn't converge this step's saddle, so the barrier is only an estimate, which may be too high or too low. The top is no stationary point: DFT relaxed it with its reacting coordinates held where PET-MAD's path was highest, and with springs on any other bond within the adsorbate that was about to part. ", "in_rev-vdW-DF2": {"apart": {"Mo(PhEt)2*": "C to 1 Mo (×3); C to 3 Mo; H to 1 Mo"}, "at_the_top": {"bonds_to_the_slab_Å": {"C27–Mo(s)": [2.21], "C28–Mo(s)": [2.49, 2.58], "C30–Mo(s)": [2.25], "C32–Mo(s)": [2.46, 2.58, 2.66], "C34–Mo(s)": [2.21], "C36–Mo(s)": [2.57, 2.6]}, "own_bonds_Å": {"C2–C6": 1.53, "Mo1–C9": 2.2, "C6–C9": 1.51, "Mo1–C10": 2.18, "C9–C10": 1.44, "Mo1–C12": 2.18, "C10–C12": 1.43, "Mo1–C14": 2.19, "C12–C14": 1.43, "Mo1–C16": 2.2, "C14–C16": 1.43, "Mo1–C18": 2.21, "C9–C18": 1.44, "C16–C18": 1.43, "C20–C24": 1.52, "C24–C27": 1.53, "C27–C28": 1.47, "Mo1–C30": 2.3, "C28–C30": 1.45, "Mo1–H31": 2.17, "C30–H31": 1.14, "C30–C32": 1.49, "C32–C34": 1.47, "C27–C36": 1.47, "C34–C36": 1.44}, "bader_charge_e": -0.71, "bader_charges_e": {"Mo1": 1.05, "C2": 0.03, "C6": 0.06, "C9": -0.12, "C10": -0.15, "C12": -0.14, "C14": -0.14, "C16": -0.15, "C18": -0.15, "C20": 0.02, "C24": 0.06, "C27": -0.17, "C28": -0.22, "C30": -0.4, "C32": -0.32, "C34": -0.2, "C36": -0.19}, "work_function_eV": {"the_layer_alone": 5.01, "with_it": 4.02}, "wavenumbers_cm-1": "34 37 45 57 63 79 89 99 107 122 144 156 185 205 237 247 258 280 297 310 348 377 396 403 422 442 452 465 488 519 532 542 580 581 621 664 691 712 741 759 760 773 786 795 816 834 847 854 866 886 914 942 959 968 975 977 1001 1008 1035 1054 1056 1061 1085 1108 1109 1123 1171 1206 1228 1238 1252 1262 1281 1299 1314 1318 1329 1348 1363 1372 1382 1395 1407 1414 1417 1430 1437 1439 1442 1452 1470 2501 2696 2811 2852 2887 2913 2933 2943 2978 2994 3002 3022 3023 3041 3057 3079 3086 3088 3101 3109", "to_the_nearest_spectators_Å": ["H11–O(l) 2.24", "H29–O(l) 2.51", "H5–O(l) 2.58"]}}, "notes": ["The clean face's top is no saddle.", "In RPBE the reactant lies above the free molecule at this structure, so barriers and rates from that state mean little there."], "doubts": ["The barrier to getting through the layer from the gas has no estimate here, and may be what limits this step."], "run_times": ["a search for a fragment's layers with the learned potential PET-MAD (137 atoms): 3,365 s on 16 vCPUs (AMD EPYC).", "anneals by molecular dynamics, and relaxations with a learned potential, and not DFT (108 atoms): 168 s on one shared H100.", "relaxations with a learned potential, and not DFT (108 atoms): 2 s on one shared H100.", "rev-vdW-DF2 relaxation of a slab in our DFT code, 4 runs (108 atoms): 84 to 111 s each on 16 vCPUs (AMD EPYC).", "rev-vdW-DF2 single point on a slab in our DFT code, with a search for lower electronic states, 2 runs (108 atoms): 61 to 362 s each on 16 vCPUs (AMD EPYC).", "a search for a fragment's poses with the learned potential PET-MAD (137 atoms): 719 s on 16 vCPUs (AMD EPYC).", "a search for a step's saddles with the learned potential PET-MAD, 2 runs (137 to 145 atoms): 5,481 to 7,881 s each on 16 vCPUs (AMD EPYC, Intel Xeon).", "a search for a fragment's poses among spectators with the learned potential PET-MAD (145 atoms): 660 s on 16 vCPUs (Intel Xeon).", "rev-vdW-DF2 search for a saddle and its ends in our DFT code, with the learned potential PET-MAD choosing the steps (145 atoms): 38,787 s on 16 vCPUs (Intel Xeon).", "a run of our DFT code that needed more memory, 2 runs (108 to 145 atoms): 223 to 337 s each on 16 vCPUs (AMD EPYC, Intel Xeon).", "rev-vdW-DF2 single point on a slab in our DFT code, with a search for lower electronic states, 2 runs (108 to 145 atoms): 267 to 545 s each on 32 vCPUs (AMD EPYC).", "r²SCAN+rVV10 single point on a slab in our DFT code, with a search for lower electronic states, 2 runs (108 to 145 atoms): 348 to 394 s each on 16 vCPUs (AMD EPYC).", "optB88-vdW single point on a slab in our DFT code, with a search for lower electronic states, 2 runs (108 to 145 atoms): 109 to 184 s each on 16 vCPUs (AMD EPYC).", "RPBE single point on a slab in our DFT code, with a search for lower electronic states, 2 runs (108 to 145 atoms): 138 to 163 s each on 16 vCPUs (AMD EPYC).", "rev-vdW-DF2 force constants of an adsorbate by finite differences in our DFT code, 7 runs (145 atoms): 1,215 to 2,739 s each on 16 vCPUs (AMD EPYC, Intel Xeon)."]}